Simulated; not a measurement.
{"formula": "Np2Rh3Ir3", "space_group": "Pmmm", "property": "plasma frequency and Fermi velocity", "method": {"name": "r²SCAN", "program": "The DFT code and BoltzTraP2 26.3.1", "known_error": "In our tests on 28 metals, its plasma frequencies missed the measured ones by 13% in the median and were mostly too high, most of all in the magnets Fe and FeSn, at 1.7 and 2.6 times the measured."}, "notes": ["BoltzTraP2 interpolated the bands from 1728 irreducible k-points. The sums over the Fermi surface are at 300 K, without spin–orbit coupling. The plasma frequency is Drude's, unscreened. All electrons are taken to have one mean free path λ, which isn't calculated. Correlations that make electrons heavier are left out.", "In reality an actinide's 5f bands are much changed by spin–orbit coupling and by correlation, which are left out, so these figures are only a rough guide wherever those bands reach the Fermi level.", "These are the figures of the magnetic order that is given, and can change much with that order.", "The remaining notes are on the crystal's structure and ground state.", "A partly filled 5f shell has several states in r²SCAN, and a calculation can end in one that is up to 0.1 eV per atom above the lowest, with another gap and another ranking of the magnetic orders. In our tests, r²SCAN's volumes for metals with moments on uranium, plutonium or americium ran from 6% too small to 15% too large.", "The ground state's moments on neptunium are the spins alone, without the orbital moments that spin–orbit coupling brings. The real moments on neptunium, and their order, may be quite different, and in many such metals they vanish.", "DFT can miss strong correlation in the 5f bands of neptunium, so the real states at the Fermi level may be quite different.", "r²SCAN can give a metal moments that are too large, or that the real one lacks, and can choose the wrong order."], "caution": "The crystal's structure or ground state is in some doubt; see the notes after the results.", "values": {"plasma_frequency_eV": 4.99, "rms_fermi_velocity_1e5_m_per_s": 4.15, "resistivity_times_mean_free_path_1e-16_ohm_m2": 8.94, "lowest_plasma_frequency_eV": 4.1, "highest_plasma_frequency_eV": 5.51, "resistivity_times_mean_free_path_along_best_axis_1e-16_ohm_m2": 7.32, "resistivity_times_mean_free_path_along_worst_axis_1e-16_ohm_m2": 13.5}, "structure": {"cell": {"a": 4.041, "b": 4.027, "c": 8.052}, "sites": [["Np", "2q", 0, 0, 0.2485], ["Rh", "1e", 0, 0.5, 0], ["Rh", "2t", 0.5, 0.5, 0.2509], ["Ir", "1b", 0.5, 0, 0], ["Ir", "1d", 0.5, 0, 0.5], ["Ir", "1g", 0, 0.5, 0.5]], "relaxed_in": "r²SCAN", "starting_structure": "a calculated one from the Alexandria database"}, "ground_state": {"method": "r²SCAN", "program": "dft", "energy_above_hull_meV_per_atom": 10, "magnetic_order": "antiferromagnetic"}, "notes_on_the_results": {"notes": ["The plasma frequency is 5.51 eV along b, 5.25 along a and 4.10 along c, with a root mean square of 4.99. On their own k-mesh, these sums have 0.91 states per eV and atom at the Fermi level.", "The resistivity times λ is 7.32 × 10⁻¹⁶ Ω m² along b, 8.01 along a and 13.5 along c, with a harmonic mean of 8.94.", "The remaining notes are on the crystal's structure and ground state.", "Spin–orbit coupling takes the ground state's density of states at the Fermi level from 0.92 to 1.40 per eV per atom. So large a change may come from a sharp peak, and is then unreliable."]}, "run_times": {"this_property": ["r²SCAN single point with band energies, 11 runs (8 atoms, 648 k-points, spin-polarised): from 2.1 min (bands at 107 k-points) to 4.7 min (bands at 432 k-points) on 16 vCPUs (Intel Xeon), summing to 41 min.", "BoltzTraP2, band interpolation and Boltzmann transport, 4 runs (8 atoms, 16 bands): from 4 s (107 irreducible k-points) to 21 s (1,728 irreducible k-points) on 4 vCPUs (Intel Xeon), summing to 39 s.", "Together these used 11 vCPU-hours."]}}